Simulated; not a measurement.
{"material": "amorphous SiO₂/largely crystalline HfO₂ with an oxide layer of 50% Ce and 50% Po", "family": "dipole layers between amorphous silica and largely crystalline hafnia", "design": {"dopant": "Ce", "codopant": "Po", "share": 50}, "added_cations_1e14_per_cm2": {"Ce": 3.63, "Po": 3.63}, "method": "Learned potentials made this structure. NEP89 quenched the two films, and PET-MAD relaxed them, and then, with every mass set to 25 u, melted the middle of the stack at 5000 K, held it at 3200 K for 4.5 ps, cooled it to 1400 K in 9 ps and then to 100 K, and relaxed it. r²SCAN at 500 eV (PAW, Γ point, dipole correction) then relaxed it for up to 12 steps, towards 0.12 eV/Å. Atoms tagged 0 stayed where the potentials put them, and those tagged 2 moved as one body. The undoped stacks' and crystalline oxides' values were calculated beforehand in the DFT code, with the same PAW files. A threshold shift is the vacuum step of a blank, which is the same stack with a layer of HfO₂, less this stack's.", "check_against_measurements": "This method missed its check: for six elements, differences between mean shifts were 0.32 V off, where 0.25 was allowed and predicting no change gives 0.44. That supports a large change's direction, and not its size. The other quantities are unchecked. No measured shift was compared for Ce. No measured shift was compared for Po.", "limits": "There is no silicon channel, gate metal or fixed charge, and the layer was put at the interface by hand. The potentials have no explicit long-range electrostatics. PET-MAD's energies favour large dipoles more than r²SCAN's do, so it probably exaggerates differences between layers. The slab's free faces can set its gap. The melt's height is fixed by an assumed volume for each oxide, which the added thickness mostly repeats.", "note": "This is one small glass. Its step scatters from glass to glass by 0.6 to 1.2 V, depending on the layer, so only the mean of many is a prediction. A state's shares are as the DFT code divides it among the atoms, and another division would give other shares.", "zero_of_the_shifts": "The blank only adds HfO₂ to HfO₂, which should shift nothing, yet its vacuum step lies 0.26 ± 0.05 V from that of the stack with no layer, for an unknown cause. So the zero of these shifts is unsure by about that much, and those from the blank were mostly more negative than the measured ones.", "threshold_shift_of_all_cells_V": {"mean": -0.741, "standard_error": 0.06, "cells": 122, "mean_from_the_stack_with_no_layer": -0.474}, "r2SCAN": {"vacuum_step_hafnia_less_silica_eV": -1.202, "slab_gap_eV": 1.228, "highest_filled_state_shares": {"O": 0.93, "Si": 0.0, "Hf": 0.05, "Po": 0.0, "Ce": 0.02}, "lowest_empty_state_shares": {"O": 0.03, "Si": 0.0, "Hf": 0.0, "Po": 0.0, "Ce": 0.97}, "threshold_shift_V": -0.39, "largest_force_left_eV_per_angstrom": 0.363, "dopants": {"Ce": {"effective_coordination_number": 5.19, "oxygen_bond_angstrom": 2.25, "share_of_its_oxygens_on_Si": 0.37, "share_of_its_oxygens_on_Hf": 0.47}, "Po": {"effective_coordination_number": 3.78, "oxygen_bond_angstrom": 2.101, "share_of_its_oxygens_on_Si": 0.47, "share_of_its_oxygens_on_Hf": 0.53}}, "Si_O_Si_bridges": 41, "oxygens_on_one_Si": 14, "O_O_bonds": 0}, "structure_from_the_learned_potentials": {"cell_angstrom": [10.5, 10.5, 30.0], "elements": "O O O Si O Si O Si O O O Si Si O Si O Si O O Si O O O Si Si O O O Si Si O Si O Si O Si O Si O Si O O Si O Si O O O O Si O O O O O O O O O O Si O Si O Si O O O O O Si O O O O O Hf O Hf Hf Hf Hf O O O O Hf O O Hf O O Hf O O Hf O O Hf O O O Hf O O O O Hf O Hf Hf O O O Hf O Hf O Hf O Hf O O Hf O O O O O O O O O O Hf Hf O Hf O Hf O O Hf O O Po O Po O O O Ce O Po Po O O Ce O O O Ce Ce O O O O O", "tags": "000101100101110000010110110111000110101010011011010010101100001101010001111121112211212122222212221121112121221222111212111222212112112122122112111111111111111111111111", "positions_angstrom": [[5.747, 2.725, 7.816], [1.735, 3.892, 5.848], [0.318, 4.396, 7.994], [6.211, 3.158, 9.278], [6.294, 5.914, 7.676], [4.492, 3.718, 11.658], [0.285, 0.542, 18.754], [0.259, 4.372, 6.367], [9.318, 0.576, 5.586], [8.381, 5.167, 12.529], [5.131, 6.697, 5.58], [0.247, 10.421, 11.207], [0.57, 4.925, 9.492], [3.108, 2.913, 11.857], [8.843, 1.992, 6.246], [10.344, 5.91, 5.963], [7.461, 5.685, 8.778], [9.013, 8.357, 6.226], [1.593, 8.544, 7.95], [6.006, 9.167, 11.797], [6.5, 4.325, 5.625], [5.588, 9.008, 10.206], [9.725, 1.627, 14.695], [5.953, 2.95, 6.227], [1.595, 8.039, 9.508], [4.819, 8.543, 12.71], [3.918, 0.04, 8.813], [9.662, 4.918, 10.26], [9.205, 5.608, 16.463], [4.279, 8.94, 9.218], [9.634, 3.344, 5.756], [9.035, 6.769, 6.428], [1.346, 0.962, 8.618], [3.955, 5.114, 14.047], [8.102, 2.043, 12.487], [6.416, 5.857, 6.047], [0.768, 9.113, 10.405], [2.049, 9.017, 6.467], [6.703, 1.881, 10.137], [10.226, 0.905, 8.649], [7.421, 6.339, 10.257], [4.352, 7.884, 7.919], [3.193, 3.701, 6.576], [1.222, 6.437, 9.539], [8.74, 5.903, 11.141], [0.735, 9.336, 5.61], [3.097, 8.254, 10.079], [4.452, 5.087, 12.493], [9.304, 1.963, 7.815], [6.653, 1.797, 11.736], [8.743, 6.346, 8.0], [9.842, 10.011, 7.922], [4.981, 4.496, 15.129], [4.4, 3.028, 5.662], [7.461, 8.785, 12.36], [3.531, 5.275, 7.057], [4.988, 3.877, 10.108], [5.848, 3.098, 17.338], [7.236, 1.981, 5.911], [2.794, 10.474, 6.575], [9.833, 9.723, 6.322], [7.792, 6.409, 5.472], [1.537, 2.744, 11.518], [1.396, 3.697, 10.196], [3.943, 6.858, 6.683], [9.746, 0.749, 10.192], [7.516, 4.09, 9.095], [0.329, 8.311, 18.91], [2.828, 7.73, 5.869], [3.059, 2.506, 7.698], [2.815, 0.906, 7.927], [6.125, 0.325, 12.149], [7.134, 10.366, 19.903], [2.158, 7.946, 20.932], [1.949, 5.585, 19.989], [9.162, 3.056, 20.845], [0.401, 5.67, 24.097], [3.43, 2.583, 18.464], [5.564, 9.31, 19.276], [0.4, 6.943, 20.371], [2.152, 8.334, 22.992], [7.399, 5.67, 24.097], [3.643, 6.681, 14.459], [6.186, 9.669, 14.939], [7.401, 6.922, 22.514], [3.43, 10.465, 16.536], [9.15, 8.333, 22.995], [7.071, 7.88, 18.663], [7.398, 4.198, 22.709], [5.647, 3.083, 22.999], [0.399, 9.449, 22.71], [9.148, 4.522, 24.524], [7.401, 0.418, 24.103], [7.398, 1.672, 22.522], [5.744, 2.615, 20.793], [0.4, 0.417, 24.104], [5.654, 9.771, 24.525], [2.15, 4.52, 24.527], [0.294, 1.87, 20.281], [8.727, 9.096, 15.155], [7.402, 9.451, 22.706], [9.679, 7.204, 11.366], [7.558, 1.673, 20.456], [8.617, 9.955, 17.53], [5.645, 1.714, 24.476], [5.61, 8.126, 20.894], [2.148, 6.962, 24.465], [9.054, 4.306, 18.951], [5.65, 6.965, 24.467], [3.898, 5.67, 24.095], [3.934, 1.945, 20.285], [3.896, 4.197, 22.707], [9.148, 9.769, 24.528], [9.151, 1.712, 24.476], [1.68, 6.21, 15.24], [5.518, 5.678, 20.712], [9.302, 9.608, 19.372], [2.147, 1.71, 24.478], [7.269, 8.589, 16.585], [5.647, 4.524, 24.521], [3.818, 6.643, 20.295], [2.414, 4.658, 14.169], [1.33, 1.119, 11.523], [2.148, 3.08, 23.002], [0.399, 6.922, 22.512], [3.9, 6.923, 22.512], [2.152, 9.768, 24.523], [4.079, 5.387, 18.496], [9.152, 6.963, 24.469], [1.85, 4.966, 16.765], [8.805, 4.008, 16.604], [0.4, 1.67, 22.52], [2.122, 2.651, 20.857], [7.217, 5.133, 18.802], [9.148, 3.082, 23.001], [2.303, 4.258, 18.455], [3.897, 1.671, 22.52], [5.652, 8.334, 22.993], [9.325, 0.534, 20.794], [3.902, 0.417, 24.103], [3.904, 9.45, 22.709], [9.101, 8.164, 20.847], [7.226, 6.594, 20.336], [0.4, 4.197, 22.71], [1.166, 7.534, 13.654], [9.26, 3.482, 13.65], [7.331, 1.361, 15.721], [4.343, 8.637, 14.764], [3.892, 8.079, 18.742], [10.042, 9.86, 12.584], [5.964, 10.039, 17.451], [7.971, 0.043, 13.899], [7.881, 6.551, 16.303], [2.321, 9.237, 17.899], [9.748, 7.802, 13.316], [10.133, 5.808, 15.123], [8.201, 2.324, 18.638], [5.166, 1.394, 16.632], [9.92, 5.852, 17.9], [0.431, 3.372, 12.562], [5.639, 2.84, 12.398], [9.136, 1.562, 16.836], [5.776, 5.275, 17.086], [0.405, 3.306, 18.792], [4.091, 0.137, 19.677], [9.185, 5.675, 20.438], [2.114, 7.924, 16.396], [5.477, 7.532, 16.141]]}, "structure_after_r2SCAN": {"cell_angstrom": [10.5, 10.5, 30.0], "elements": "O O O Si O Si O Si O O O Si Si O Si O Si O O Si O O O Si Si O O O Si Si O Si O Si O Si O Si O Si O O Si O Si O O O O Si O O O O O O O O O O Si O Si O Si O O O O O Si O O O O O Hf O Hf Hf Hf Hf O O O O Hf O O Hf O O Hf O O Hf O O Hf O O O Hf O O O O Hf O Hf Hf O O O Hf O Hf O Hf O Hf O O Hf O O O O O O O O O O Hf Hf O Hf O Hf O O Hf O O Po O Po O O O Ce O Po Po O O Ce O O O Ce Ce O O O O O", "tags": "000101100101110000010110110111000110101010011011010010101100001101010001111121112211212122222212221121112121221222111212111222212112112122122112111111111111111111111111", "positions_angstrom": [[5.747, 2.725, 7.816], [1.735, 3.892, 5.848], [0.318, 4.396, 7.994], [6.193, 3.182, 9.278], [6.294, 5.914, 7.676], [4.526, 3.758, 11.71], [0.293, 1.035, 18.758], [0.259, 4.372, 6.367], [9.318, 0.576, 5.586], [8.297, 5.145, 12.505], [5.131, 6.697, 5.58], [0.3, 10.469, 11.177], [0.578, 4.927, 9.491], [3.142, 2.952, 11.895], [8.843, 1.992, 6.246], [10.344, 5.91, 5.963], [7.461, 5.685, 8.778], [9.013, 8.357, 6.226], [1.593, 8.544, 7.95], [6.042, 9.166, 11.796], [6.5, 4.325, 5.625], [5.584, 9.012, 10.212], [9.654, 1.707, 14.713], [5.953, 2.95, 6.227], [1.592, 8.044, 9.507], [4.886, 8.535, 12.745], [3.918, 0.04, 8.813], [9.677, 4.897, 10.28], [9.093, 5.834, 16.194], [4.28, 8.943, 9.219], [9.634, 3.344, 5.756], [9.035, 6.769, 6.428], [1.346, 0.962, 8.618], [3.886, 5.114, 14.157], [8.124, 2.056, 12.394], [6.416, 5.857, 6.047], [0.756, 9.118, 10.401], [2.049, 9.017, 6.467], [6.653, 1.878, 10.111], [10.226, 0.905, 8.649], [7.458, 6.357, 10.248], [4.352, 7.884, 7.919], [3.193, 3.701, 6.576], [1.214, 6.446, 9.53], [8.757, 5.902, 11.156], [0.735, 9.336, 5.61], [3.093, 8.26, 10.079], [4.469, 5.082, 12.625], [9.304, 1.963, 7.815], [6.651, 1.796, 11.707], [8.743, 6.346, 8.0], [9.842, 10.011, 7.922], [4.77, 4.319, 15.277], [4.4, 3.028, 5.662], [7.529, 8.815, 12.292], [3.531, 5.275, 7.057], [5.013, 3.934, 10.15], [6.013, 3.306, 17.46], [7.236, 1.981, 5.911], [2.794, 10.474, 6.575], [9.833, 9.723, 6.322], [7.792, 6.409, 5.472], [1.588, 2.766, 11.491], [1.454, 3.729, 10.179], [3.943, 6.858, 6.683], [9.765, 0.784, 10.193], [7.516, 4.09, 9.095], [0.297, 8.761, 18.804], [2.828, 7.73, 5.869], [3.059, 2.506, 7.698], [2.815, 0.906, 7.927], [6.13, 0.333, 12.148], [7.168, 10.966, 19.726], [2.208, 8.584, 20.894], [1.988, 6.192, 19.99], [9.204, 3.605, 20.865], [0.448, 6.259, 24.081], [3.489, 3.114, 18.437], [5.602, 9.863, 19.155], [0.485, 7.57, 20.406], [2.199, 8.923, 22.976], [7.446, 6.26, 24.081], [3.785, 6.709, 14.635], [6.308, 9.621, 14.838], [7.448, 7.512, 22.497], [3.399, 10.847, 16.425], [9.197, 8.923, 22.979], [7.189, 8.398, 18.65], [7.445, 4.788, 22.693], [5.694, 3.672, 22.983], [0.446, 10.038, 22.693], [9.195, 5.112, 24.508], [7.448, 1.007, 24.087], [7.445, 2.261, 22.505], [5.786, 3.171, 20.767], [0.447, 1.006, 24.087], [5.702, 10.36, 24.508], [2.197, 5.11, 24.51], [0.321, 2.375, 20.278], [8.831, 9.216, 15.163], [7.45, 10.041, 22.69], [9.765, 7.126, 11.446], [7.592, 2.221, 20.44], [8.601, 10.406, 17.417], [5.692, 2.304, 24.459], [5.67, 8.71, 20.828], [2.195, 7.552, 24.448], [9.118, 4.861, 19.04], [5.697, 7.555, 24.451], [3.946, 6.259, 24.079], [3.998, 2.466, 20.267], [3.943, 4.786, 22.691], [9.195, 10.358, 24.511], [9.198, 2.302, 24.459], [1.691, 6.5, 15.217], [5.578, 6.249, 20.718], [9.311, 10.145, 19.309], [2.194, 2.3, 24.462], [7.309, 8.852, 16.559], [5.694, 5.114, 24.505], [3.878, 7.222, 20.31], [2.291, 4.852, 14.191], [1.427, 1.132, 11.441], [2.195, 3.669, 22.986], [0.446, 7.511, 22.496], [3.947, 7.512, 22.496], [2.199, 10.357, 24.506], [4.144, 5.85, 18.566], [9.199, 7.553, 24.453], [1.93, 5.396, 16.826], [8.713, 4.23, 16.02], [0.447, 2.259, 22.504], [2.175, 3.207, 20.809], [7.25, 5.614, 18.785], [9.195, 3.672, 22.985], [2.318, 4.739, 18.55], [3.944, 2.26, 22.504], [5.7, 8.923, 22.977], [9.319, 1.064, 20.783], [3.949, 1.007, 24.086], [3.951, 10.039, 22.692], [9.165, 8.759, 20.838], [7.261, 7.167, 20.345], [0.447, 4.786, 22.694], [1.271, 7.814, 13.616], [9.258, 3.513, 13.556], [7.117, 1.635, 15.407], [4.43, 8.723, 14.796], [3.91, 8.6, 18.71], [10.084, 9.987, 12.565], [5.931, 10.454, 17.27], [8.028, 0.134, 13.854], [7.763, 6.772, 16.145], [2.324, 9.628, 17.762], [9.826, 7.948, 13.306], [10.136, 6.156, 14.961], [8.339, 2.914, 18.663], [5.056, 1.873, 16.442], [9.823, 6.069, 17.61], [0.468, 3.307, 12.545], [5.672, 2.848, 12.41], [8.855, 1.99, 16.743], [5.725, 5.506, 17.162], [0.445, 3.862, 18.852], [4.172, 0.678, 19.627], [9.269, 6.278, 20.396], [2.181, 8.263, 16.32], [5.444, 7.78, 16.339]]}, "run_times": ["melt and quench of 2 cells with the learned potential PET-MAD, 64 runs (168 atoms): 2,161 to 6,933 s each on 4 vCPUs (AMD EPYC, Intel Xeon).", "r²SCAN relaxation, 127 runs (168 atoms): 713 to 6,654 s each on 16 vCPUs (AMD EPYC, Intel Xeon).", "HSE06 single point, 4 runs (168 atoms): 959 to 1,657 s each on 16 vCPUs (AMD EPYC, Intel Xeon).", "r²SCAN relaxation, with no result as it passed its time limit: 21,604 s on 16 vCPUs (Intel Xeon)."]}